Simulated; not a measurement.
{"formula": "Hf2Ni3Rh3", "space_group": "Pmmm", "property": "relaxed structure and formation energy", "method": {"name": "r²SCAN", "program": "dft", "known_error": "On magnetic metals in our tests, it missed measured formation enthalpies by 0.08 eV per atom and volumes by 2% on average. Its competing phases and elements may have used any of our builds. Put on one zero, their energies agreed within 0.13 meV per atom in nine of ten, but about one magnetic run in fifty ended in another state."}, "notes": ["A learned potential took the relaxation's first steps, and DFT finished it. No distortion of lower symmetry was looked for, except any that an order of spins or orbitals brings, so the crystal may be unstable against one.", "The values with spin–orbit coupling rest on a further run, with no atom moved and the spins started along c. All the others leave it out.", "The hull is built from a list of measured and predicted phases of these elements, in the same method. Most of those were relaxed by a learned potential and then loosely by DFT, which in a few left the potential's cell as it was.", "In our tests the cohesive energies of 22 transition metals missed by 0.4 eV per atom on average, and a compound carries its elements' errors in proportion.", "The states at the Fermi level are averaged over about 0.1 eV.", "A label such as Ni1 counts that element's sites, in the structure's order.", "The formation energy is relative to hcp Hf, ferromagnetic fcc Ni and fcc Rh.", "Our list of phases has no other structure of this formula, so none was compared.", "r²SCAN can give a metal moments that are too large, or that the real one lacks, and can choose the wrong order."], "values": {"formation_energy_eV_per_atom": -0.651, "energy_above_hull_meV_per_atom": 0, "cohesive_energy_eV_per_atom": 6.03, "band_gap_eV": 0.0, "states_at_fermi_level_per_eV_per_atom": 0.42, "unenhanced_sommerfeld_coefficient_mJ_per_K2_per_mol_of_atoms": 0.99, "density_g_per_cm3": 12.53, "volume_Å3_per_atom": 13.95, "magnetic_order": "ferromagnetic", "kind_of_order_is_decided_in_this_method": true, "net_moment_μB_per_formula_unit": 1.87, "formation_energy_with_spin_orbit_eV_per_atom": -0.654, "band_gap_with_spin_orbit_eV": 0.0, "states_at_fermi_level_with_spin_orbit_per_eV_per_atom": 0.43, "dimensions_of_bonding": 3, "is_polar": false, "nearest_neighbours_Å": {"Ni–Ni": 2.65, "Hf–Rh": 2.67, "Ni–Rh": 2.67}, "neighbours": {"Hf": "6 Rh (2 at 2.67, 2 at 2.69 and 2 at 2.70 Å) and 6 Ni (2 at 2.69 and 4 at 2.73 Å) [cuboctahedron]", "Ni1": "4 Ni at 2.65 Å, 4 Hf at 2.69 Å and 4 Rh at 2.73 Å [cuboctahedron]", "Ni2": "2 Ni at 2.65 Å, 6 Rh (2 at 2.67, 2 at 2.71 and 2 at 2.72 Å) and 4 Hf at 2.73 Å [cuboctahedron]", "Rh1": "8 Ni (4 at 2.67 and 4 at 2.73 Å) and 4 Hf at 2.67 Å [cuboctahedron]", "Rh2": "4 Hf at 2.69 Å, 4 Ni at 2.72 Å and 4 Rh at 2.73 Å [cuboctahedron]", "Rh3": "4 Hf at 2.70 Å, 4 Ni at 2.71 Å and 4 Rh at 2.73 Å [cuboctahedron]"}, "shortest_distances_of_other_pairs_Å": {"Hf–Hf": 3.73}, "lowest_mixture_of_other_formulas": [{"formula": "HfNi2Rh", "space_group": "P4/mmm", "share_of_atoms": 0.75, "formation_energy_eV_per_atom": -0.609, "structure_is_from": "Alexandria"}, {"formula": "HfRh3", "space_group": "Pm-3m", "share_of_atoms": 0.25, "formation_energy_eV_per_atom": -0.779, "structure_is_from": "the Materials Project"}], "energy_above_that_mixture_meV_per_atom": 0}, "structure": {"cell": {"a": 3.839, "b": 3.883, "c": 7.484}, "sites": [["Hf", "2q", 0, 0, 0.2489], ["Ni", "1e", 0, 0.5, 0], ["Ni", "2t", 0.5, 0.5, 0.2446], ["Rh", "1b", 0.5, 0, 0], ["Rh", "1d", 0.5, 0, 0.5], ["Rh", "1g", 0, 0.5, 0.5]], "relaxed_in": "r²SCAN", "before_relaxation": {"source": "a calculated one, made by putting other elements into a structure from the Materials Project or the Crystallography Open Database and relaxing it with the learned potential PET-OMat", "space_group": "Pmmm", "cell": {"a": 3.872, "b": 3.876, "c": 7.54}, "sites": [["Hf", "2q", 0, 0, 0.2473], ["Ni", "1e", 0, 0.5, 0], ["Ni", "2t", 0.5, 0.5, 0.2461], ["Rh", "1b", 0.5, 0, 0], ["Rh", "1d", 0.5, 0, 0.5], ["Rh", "1g", 0, 0.5, 0.5]]}}, "notes_on_the_results": {"notes": ["The relaxed crystal is itself among the listed phases, one from Alexandria."]}, "run_times": {"relaxation_and_ground_state": ["r²SCAN single point, 14 runs (8 atoms): from 14 s (72 k-points, spin-polarised) to 24 s (392 k-points, spin-polarised, light settings) on 4 vCPUs (AMD EPYC), summing to 4.7 min.", "r²SCAN single point (8 atoms, 800 k-points, spin-polarised): 13 s on 16 vCPUs (AMD EPYC).", "r²SCAN relaxation, 3 runs (8 atoms): from 10 s (392 k-points, 5 steps) to 13 s (800 k-points, 4 steps) on 16 vCPUs (AMD EPYC), summing to 36 s.", "r²SCAN single point with band energies (8 atoms, 800 k-points, bands at 304 k-points, spin-polarised): 18 s on 16 vCPUs (AMD EPYC).", "r²SCAN single point with density of states (8 atoms, 160 k-points, 1,280-point k-mesh for the density of states, spin-polarised): 17 s on 16 vCPUs (AMD EPYC).", "r²SCAN+SOC single point with density of states (8 atoms, 160 k-points, 1,280-point k-mesh for the density of states): 49 s on 16 vCPUs (AMD EPYC).", "Together these used 54 vCPU-minutes."]}}